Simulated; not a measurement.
{"formula": "SrRuPdSn2", "space_group": "P4/nmm", "property": "Mössbauer parameters", "of": {"nucleus": "119Sn"}, "method": {"name": "r²SCAN", "program": "dft", "known_error": "In our tests its isomer shifts missed 27 measured ones by 0.12 mm/s on average, and its splittings were typically a quarter off, and too large for tin(II)."}, "notes": ["The parameters are for atoms at rest. Velocities are for the γ ray of 23.87 keV. The splitting has the sign of eQVzz, for the excited level's tabulated quadrupole moment Q of −132 mb (Stone, IAEA, INDC(NDS)-0833, 2021). A site's number counts its element's sites in the structure's order.", "The isomer shift is against CaSnO₃ or SnO₂, from the density at the nucleus by a straight line that is fitted to the measured shifts of 27 sites. How well it ranks similar crystals hasn't been tested.", "Spin–orbit coupling is left out, which can move the gradients at and beside Sn. In our tests it moved some heavy elements' by next to nothing, and Bi's in Bi₂Se₃ by over half."], "values": {"sites": {"Sn1": {"isomer_shift_mm_per_s": 1.91, "quadrupole_splitting_mm_per_s": 0.98, "Vzz_1e21_V_per_m2": -11.9, "asymmetry": 0, "Vzz_axis": "along c"}, "Sn2": {"isomer_shift_mm_per_s": 1.64, "quadrupole_splitting_mm_per_s": -0.47, "Vzz_1e21_V_per_m2": 5.68, "asymmetry": 0, "Vzz_axis": "along c (towards a neighbouring Pd)"}}, "mean_isomer_shift_mm_per_s": 1.77}, "structure": {"origin_choice": 2, "cell": {"a": 4.611, "c": 10.754}, "sites": [["Sr", "2c", 0.25, 0.25, 0.233], ["Ru", "2a", 0.75, 0.25, 0], ["Pd", "2c", 0.25, 0.25, 0.6313], ["Sn", "2b", 0.75, 0.25, 0.5], ["Sn", "2c", 0.25, 0.25, 0.8849]], "relaxed_in": "r²SCAN", "starting_structure": "a calculated one from the Open Quantum Materials Database"}, "ground_state": {"method": "r²SCAN", "program": "dft", "energy_above_hull_meV_per_atom": 71, "magnetic_order": "none"}, "notes_on_the_results": {"notes": ["By Löwdin's projections, Sn1's valence shell holds 1.39 s and 2.69 p electrons, of which the p orbital along the axis of Vzz holds 1.04 electrons, and the two across it 0.83 each on average; Sn2's valence shell holds 1.27 s and 2.75 p electrons, of which the p orbital along the axis of Vzz holds 0.93 electrons, and the two across it 0.91 each on average. These counts move charge from anions to cations, so they compare only between sites with like neighbours, and to about 0.03 electron. In our tests such counts followed large changes of a gradient, but not always those of about 10%. In a few test crystals an s electron was worth about +3.6 mm/s of shift, and a p electron −0.4."]}, "run_times": {"this_property": ["r²SCAN single point with electric field gradients (10 atoms, 1,690 k-points): 12 s on 16 vCPUs (AMD EPYC).", "r²SCAN single point with electric field gradients (10 atoms, 784 k-points): 59 s on 4 vCPUs (Intel Xeon).", "r²SCAN single point (10 atoms, 384 k-points): 58 s on 4 vCPUs (Intel Xeon).", "Together these used 11 vCPU-minutes."]}}